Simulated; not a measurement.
{"material": "amorphous As₂₈Ge₁₇Se₅₅", "nominal_atomic_percent": {"As": 28.0, "Ge": 17.0, "Se": 55.0}, "how_its_cells_were_made": "A learned potential (a NEP) cooled 6 melts of about 100 atoms (starting temperature 1200 K) at 0.7 K/ps, under 0.3 GPa, and another, PET-MAD, annealed them. VASP, in r²SCAN+rVV10 without spin, then relaxed each glass's atoms and volume at 0 K. The melts were cooled under a load, which was chosen to bring six trial glasses near their measured densities. So fast a quench leaves more disorder than a real glass has, and the composition may really crystallise or unmix.", "cell": "Number 1 of 6. One cell's values scatter about the glass's.", "atoms_in_the_cell": {"As": 28, "Ge": 17, "Se": 55}, "structure": {"method": "A learned potential's quench, last relaxed in r²SCAN+rVV10 by our DFT code.", "cubic_cell_side_angstrom": 14.311, "positions_angstrom": {"As": [[7.67, 0.11, 5.7], [4.93, 2.74, 1.94], [6.51, 12.08, 10.46], [4.48, 10.09, 2.37], [6.54, 10.71, 3.58], [11.92, 0.97, 8.09], [12.57, 10.1, 12.53], [9.61, 13.74, 11.19], [7.63, 7.17, 7.65], [2.71, 3.05, 0.76], [4.57, 9.42, 9.14], [9.3, 3.51, 7.61], [5.22, 7.22, 0.59], [1.44, 10.28, 5.95], [9.89, 11.43, 10.33], [13.26, 11.96, 1.94], [6.62, 7.57, 12.82], [14.18, 8.62, 0.99], [3.22, 7.3, 9.21], [9.17, 8.36, 3.68], [0.62, 7.92, 3.25], [3.11, 0.7, 0.17], [5.18, 10.56, 11.93], [1.19, 7.09, 13.79], [3.44, 6.62, 6.87], [13.15, 14.03, 13.03], [6.23, 5.07, 8.16], [1.02, 2.97, 7.67]], "Ge": [[11.1, 4.69, 2.43], [10.24, 6.39, 9.72], [3.2, 13.18, 11.59], [12.02, 13.22, 5.16], [13.65, 4.03, 13.84], [10.19, 10.17, 4.98], [2.48, 10.79, 8.91], [4.79, 13.29, 4.11], [13.16, 6.96, 11.03], [10.85, 13.11, 13.23], [1.58, 4.64, 4.63], [8.06, 4.92, 0.52], [4.32, 2.35, 5.58], [10.46, 1.88, 0.4], [12.56, 7.67, 3.93], [3.48, 8.83, 5.84], [9.87, 12.22, 7.98]], "Se": [[12.29, 11.41, 10.48], [8.33, 8.07, 9.72], [3.49, 7.71, 13.31], [0.02, 0.88, 8.39], [7.96, 9.62, 2.02], [3.1, 11.7, 3.51], [12.09, 1.91, 12.9], [7.47, 13.36, 12.25], [12.18, 12.18, 7.3], [11.98, 5.4, 4.51], [4.7, 13.48, 9.76], [4.98, 5.84, 10.07], [13.84, 14.11, 1.03], [4.3, 12.23, 13.46], [8.72, 4.98, 2.77], [11.41, 8.02, 12.28], [0.96, 2.63, 2.2], [4.21, 8.09, 3.67], [12.17, 9.11, 5.8], [8.75, 6.92, 13.75], [8.63, 2.96, 13.65], [8.68, 10.61, 6.75], [7.14, 9.92, 13.11], [5.38, 9.74, 6.91], [6.72, 2.4, 5.71], [5.69, 13.21, 6.3], [0.56, 2.64, 5.33], [5.49, 1.22, 0.21], [3.37, 2.14, 7.74], [14.12, 12.88, 4.09], [1.48, 11.74, 10.85], [9.69, 5.95, 7.18], [8.58, 14.29, 8.0], [11.42, 2.34, 2.49], [12.44, 7.32, 8.84], [2.33, 0.97, 12.22], [0.74, 9.36, 8.13], [11.75, 5.45, 0.31], [0.88, 10.8, 0.97], [0.85, 5.58, 2.57], [3.48, 0.93, 3.79], [13.36, 4.67, 11.43], [11.43, 3.28, 8.7], [0.78, 8.22, 11.71], [6.57, 12.94, 2.59], [7.84, 3.86, 9.5], [10.7, 10.85, 13.89], [2.47, 12.21, 7.0], [11.56, 1.19, 5.68], [11.07, 8.36, 2.21], [10.37, 12.24, 3.78], [1.12, 6.22, 6.4], [9.7, 14.01, 0.78], [5.67, 4.79, 0.22], [3.97, 4.43, 4.44]]}}, "density": {"method": "The volume that VASP's r²SCAN+rVV10 gave after the learned potential's quench.", "known_error": "It was about 4% under the measured density in 32 chalcogenide glasses and films.", "g_per_cm3": 4.35}, "thermal_conductivity": {"method": "Calculated by the harmonic theory of Allen and Feldman, in r²SCAN+rVV10 without spin, by our plane-wave PAW DFT code. That relaxed the cell's atoms again at its volume, to 0.003 eV/Å, and found its force constants by perturbation theory, at 300 eV and Γ. They were interpolated to 4×4×4 wavevectors, with the long-ranged forces of the Born charges. A mode's diffusivity sums its couplings to the others by the heat flux, and we gave that sum's delta function a Gaussian's standard deviation of 0.41 meV, which is four spacings of the lower half of the modes. The modes have Bose–Einstein statistics, and the structure is frozen at every temperature. Anharmonicity, the long free paths of sound waves, any electrons' heat and a film's interfaces are left out.", "known_error": "It usually reads low, and it failed its check on changes. For about 35 chalcogenide glasses and films at room temperature, it gave a median of about 0.75 of the measured value, and 0.6 to 1.15 for eight in ten. Most bulk selenides read about 0.7, as did Ge₂Sb₂Te₅, the best-measured film, while one laboratory's films and two Te-rich glasses mostly read high. It followed the changes among bulk Ge–Ga–Se glasses, but among like tellurides it did worse than assuming none. Other temperatures are unchecked, and many such glasses soften or crystallise below 600 K.", "at_300_k_w_per_m_k": 0.152, "along_x_y_and_z_at_300_k_w_per_m_k": [0.149, 0.183, 0.124], "by_temperature_w_per_m_k": {"100 K": 0.136, "150 K": 0.145, "200 K": 0.149, "250 K": 0.151, "300 K": 0.152, "400 K": 0.153, "500 K": 0.154, "600 K": 0.154}}, "dielectric_response": {"method": "Perturbation theory in r²SCAN+rVV10 by our DFT code, on one shifted k-point, with the ions' part from the harmonic modes at Γ. One soft mode can dominate that part in a cell.", "known_error": "These weren't checked against measurements, and defect levels in a quenched cell's gap can inflate them. In 99 chalcogenide cells the electronic constant was a median 6% above that of a method in VASP, and the static one 9%.", "electronic_dielectric_constant": 7.74, "static_dielectric_constant": 11.5, "mean_born_charges_e": {"As": 1.04, "Ge": 2.33, "Se": -1.25}}, "run_times": ["r²SCAN+rVV10 relaxation, perturbation theory with a field and Allen–Feldman sums in our DFT code (100 atoms): 980 s on 16 vCPUs (AMD EPYC)."]}